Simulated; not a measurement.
{"formula": "Pt2CrSe6", "space_group": "C2/m", "property": "relaxed structure and formation energy", "method": {"name": "r²SCAN+rVV10", "program": "dft", "known_error": "On layered crystals in our tests, it missed measured formation enthalpies by 0.08 eV per atom and volumes by 1.9% on average. Its competing phases and elements may have used any of our builds. Put on one zero, their energies agreed within 0.13 meV per atom in nine of ten, but about one magnetic run in fifty ended in another state."}, "notes": ["The values with spin–orbit coupling rest on a further run, with no atom moved and the spins started along c. All the others leave it out.", "The hull is built from a list of measured and predicted phases of these elements, in the same method. Most of those were relaxed by a learned potential and then loosely by DFT, which in a few left the potential's cell as it was.", "In our tests the cohesive energies of 22 transition metals missed by 0.4 eV per atom on average, and a compound carries its elements' errors in proportion.", "The states at the Fermi level are averaged over about 0.1 eV.", "A label such as Se1 counts that element's sites, in the structure's order.", "The formation energy is relative to fcc Pt, antiferromagnetic bcc Cr and trigonal Se.", "Our list of phases has no other structure of this formula, so none was compared.", "Without a U, r²SCAN+rVV10 can turn an insulating sulfide or selenide with moments into a metal, as r²SCAN did GaV₄S₈ in our tests, though most such metals had no gap in HSE06 either.", "r²SCAN+rVV10 can give a metal moments that are too large, or that the real one lacks, and can choose the wrong order."], "structure": {"cell": {"a": 11.425, "b": 3.69, "c": 10.235, "beta": 115.25}, "sites": [["Pt", "4i", 0.3367, 0, 0.67], ["Cr", "2a", 0, 0, 0], ["Se", "4i", 0.001, 0, 0.7544], ["Se", "4i", 0.3266, 0, 0.4205], ["Se", "4i", 0.3347, 0, 0.914]], "relaxed_in": "r²SCAN+rVV10", "before_relaxation": {"source": "a calculated one from the Alexandria database", "space_group": "C2/m", "cell": {"a": 11.642, "b": 3.75, "c": 10.697, "beta": 117.84}, "sites": [["Pt", "4i", 0.3359, 0, 0.6702], ["Cr", "2a", 0, 0, 0], ["Se", "4i", 0.0014, 0, 0.7652], ["Se", "4i", 0.3279, 0, 0.4298], ["Se", "4i", 0.3355, 0, 0.907]]}}, "values": {"formation_energy_eV_per_atom": -0.488, "energy_above_hull_meV_per_atom": 39, "cohesive_energy_eV_per_atom": 4.07, "band_gap_eV": 0.0, "states_at_fermi_level_per_eV_per_atom": 0.4, "unenhanced_sommerfeld_coefficient_mJ_per_K2_per_mol_of_atoms": 0.94, "density_g_per_cm3": 7.79, "volume_Å3_per_atom": 21.68, "magnetic_order": "ferromagnetic", "kind_of_order_is_decided_in_this_method": true, "net_moment_μB_per_formula_unit": 2.61, "formation_energy_with_spin_orbit_eV_per_atom": -0.488, "band_gap_with_spin_orbit_eV": 0.0, "states_at_fermi_level_with_spin_orbit_per_eV_per_atom": 0.36, "dimensions_of_bonding": 2, "is_polar": false, "nearest_neighbours_Å": {"Pt–Se": 2.5, "Cr–Se": 2.52}, "neighbours": {"Pt": "6 Se (2 at 2.50 and 4 at 2.51 Å) [PtSe₆ octahedron, angles 85 to 95°]", "Cr": "6 Se at 2.52 Å [CrSe₆ octahedron, angles 86 to 94°]", "Se1": "2 Pt at 2.51 Å and 1 Cr at 2.52 Å", "Se2": "3 Pt (2 at 2.50 and 1 at 2.51 Å)", "Se3": "1 Pt at 2.51 Å and 2 Cr at 2.52 Å"}, "shortest_distances_of_other_pairs_Å": {"Pt–Cr": 3.59, "Pt–Pt": 3.68, "Cr–Cr": 3.69}, "lowest_mixture_of_other_formulas": [{"formula": "PtSe2", "space_group": "P-3m1", "share_of_atoms": 0.667, "formation_energy_eV_per_atom": -0.443, "structure_is_from": "the Materials Project"}, {"formula": "Cr2Se3", "space_group": "R-3", "share_of_atoms": 0.278, "formation_energy_eV_per_atom": -0.834, "structure_is_from": "the Materials Project"}, {"formula": "Se", "share_of_atoms": 0.056}], "energy_above_that_mixture_meV_per_atom": 39}, "notes_on_the_results": {"notes": ["DFT reaches this structure both by itself and after a learned potential has taken the relaxation's first steps. No distortion of lower symmetry was looked for, except any that an order of spins or orbitals brings, so the crystal may be unstable against one.", "Through its 6 Se, Pt shares edges with 4 Pt and 2 Cr. Through its 6 Se, Cr shares edges with 4 Pt and 2 Cr.", "The strongest bonds, judged by their lengths, form layers, and the shortest contact between those is Se–Se at 3.45 Å."]}, "run_times": {"relaxation_and_ground_state": ["The learned potential PET-OMat, first guess at the structure, which DFT may not use (9 atoms): 9 s on 4 vCPUs (AMD EPYC).", "r²SCAN+rVV10 single point, 2 runs (9 atoms, spin-polarised): 14 s (48 k-points) and 16 s (54 k-points) on 4 vCPUs (AMD EPYC).", "r²SCAN+rVV10 single point, 14 runs (light settings): from 10 s (9 atoms, 288 k-points) to 77 s (36 atoms, 72 k-points, spin-polarised) on 16 vCPUs (AMD EPYC), summing to 6.8 min.", "r²SCAN+rVV10 relaxation, 7 runs (spin-polarised): from 16 s (9 atoms, 80 k-points, 5 steps) to 4.3 min (36 atoms, 196 k-points, 6 steps) on 16 vCPUs (AMD EPYC), summing to 10 min.", "r²SCAN+rVV10 single point with band energies (9 atoms, 784 k-points, bands at 315 k-points, spin-polarised): 51 s on 16 vCPUs (AMD EPYC).", "r²SCAN+rVV10 single point with density of states (9 atoms, 135 k-points, 1,080-point k-mesh for the density of states, spin-polarised): 23 s on 16 vCPUs (AMD EPYC).", "r²SCAN+rVV10+SOC single point with density of states (9 atoms, 135 k-points, 1,080-point k-mesh for the density of states): 4.0 min on 16 vCPUs (AMD EPYC).", "Together these used 6.0 vCPU-hours."]}}